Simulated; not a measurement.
{"material": "amorphous Ge₃₈Sb₁₅Te₄₇", "family": "selector and phase-change alloys", "design": {"base": "Te", "second": "Sb", "second_percent": 15, "third": "Ge", "third_percent": 38, "fourth": null, "fourth_percent": 0}, "nominal_atomic_percent": {"Ge": 38.0, "Sb": 15.0, "Te": 47.0}, "method": "One cell of this glass, which learned potentials quenched from the melt and DFT then relaxed. One cell's values scatter about the glass's. The melts were cooled under a load, which was chosen to bring six trial glasses near their measured densities. So fast a quench leaves more disorder than a real glass has, and the composition may really crystallise or unmix. VASP then calculated the cells in r²SCAN+rVV10 at one k-point, without spin. A cell counts as relaxed if no force is over 0.15 eV/Å. A learned potential proposes how the ions follow a strain or a field, and directions in which it slides are pinned. That can leave one cell's modulus a fifth too high. The moduli are Voigt's averages, an upper bound. Neighbours are counted within 0.4 Å of the sum of their covalent radii but not across four-membered rings, and their means are over the atoms. The mean bond length averages each kind of bond's median. The formation energy is from the elements' crystals and molecules, whose runs had their own cutoff and k-meshes, with no correction. The electrons' responses are plain r²SCAN's. The spectrum is of independent electrons on a finer mesh, with the empty bands raised by HSE06's shift. Tauc's line is fitted where α is 100,000 to 400,000 per cm. The index is at 1550 nm, from that spectrum alone. The index leaves out the defects' absorption, below the Tauc gap or under 0.25 eV in r²SCAN. A nearly gapless cell's index can be a fifth from the others'.", "check_against_measurements": {"summary": "Against measurements on chalcogenide films and glasses, this method's mean error, and its root-mean-square error in a change, were: density 3% low and 4% (32 cases, and 1 with no value); Young's modulus 14% low and 20% (32 cases); index 7% high and 11% (18 cases); dielectric constant κ 4% high and 24% (8 cases, and 2 with no value); Tauc gap 22% low and 29% (27 cases). Over amorphous materials of all sorts, they were 1% high and 2% for 50 bond lengths, and 1% high and 13% for 53 coordination numbers. Between like materials the Tauc gap did no better than predicting no change. There were too few cases to judge dielectric constant κ. No formation energy or thermal conductivity was compared.", "properties": {"density": {"bar": "met", "least_change_taken_as_resolved": "10%"}, "Young's modulus": {"bar": "missed, with an error in a change of 20%, against a bar of 13% and 44% for predicting no change", "least_change_taken_as_resolved": "22%"}, "refractive index": {"bar": "missed, with an error in a change of 11%, against a bar of 3.5% and 22% for predicting no change", "least_change_taken_as_resolved": "13%"}, "mean bond length": {"bar": "missed, with an error in a change of 2.7% among films, against a bar of 2% and 22% for predicting no change", "least_change_taken_as_resolved": "4%"}, "mean coordination number": {"bar": "missed, with an error in a change of 13% (15% among films), against a bar of 10% and 69% for predicting no change", "least_change_taken_as_resolved": "17%"}}, "failed": {"Tauc gap, between like materials": "an error in a change of 29%, against a bar of 9% and 24% for predicting no change"}}, "doubts": ["Its gap in r²SCAN is under 0.25 eV on the spectrum's finer mesh, and defect levels often inflate such a cell's ε∞, which here is 18.8."], "atoms_in_the_cell": {"Ge": 39, "Sb": 16, "Te": 48}, "density_g_per_cm3": 5.626, "youngs_modulus_gpa": 31.444, "mean_coordination": 2.99, "mean_bond_length_angstrom": 2.713, "formation_energy_ev_per_atom": 0.054, "static_dielectric_constant": 34.815, "refractive_index": 5.006, "tauc_gap_ev": 0.522, "bulk_modulus_gpa": 21.899, "shear_modulus_gpa": 12.471, "electronic_dielectric_constant": 18.772, "hse06_gap_between_levels_at_gamma_ev": 0.624, "failures": [], "structure_from_the_learned_potential": {"cubic_cell_side_angstrom": 14.738, "positions_angstrom": {"Ge": [[0.075, 6.961, 4.596], [6.678, 1.075, 0.344], [5.347, 9.937, 6.023], [3.042, 2.608, 13.37], [11.339, 9.4, 9.227], [12.215, 13.606, 4.931], [12.16, 4.268, 10.039], [11.65, 11.385, 13.672], [11.568, 5.524, 3.659], [7.692, 14.202, 10.965], [11.857, 7.964, 2.987], [6.762, 4.806, 11.347], [3.914, 9.711, 13.406], [11.654, 12.301, 11.341], [4.709, 5.844, 0.388], [14.111, 4.723, 0.584], [9.716, 6.43, 12.64], [0.476, 9.739, 7.625], [0.36, 12.168, 13.344], [14.445, 10.299, 11.799], [9.319, 12.243, 10.514], [1.284, 11.267, 5.783], [1.03, 8.238, 14.105], [12.344, 1.056, 8.312], [0.928, 1.803, 12.422], [9.998, 2.544, 12.74], [7.752, 4.177, 7.737], [1.149, 5.396, 10.002], [10.705, 1.752, 1.842], [2.554, 2.351, 1.023], [2.42, 7.662, 5.153], [4.517, 12.513, 9.821], [10.771, 8.495, 11.515], [8.312, 10.736, 3.942], [0.637, 14.13, 11.876], [10.914, 2.273, 5.344], [3.311, 5.029, 13.171], [13.622, 8.55, 6.131], [3.87, 13.608, 13.925]], "Sb": [[11.24, 0.616, 14.165], [4.048, 5.634, 10.675], [6.458, 7.466, 5.243], [4.232, 0.172, 3.431], [7.734, 3.924, 3.627], [12.715, 8.984, 13.332], [3.957, 4.125, 6.691], [12.073, 10.136, 4.603], [13.379, 11.134, 9.517], [7.758, 7.23, 1.588], [3.748, 3.017, 9.44], [11.839, 7.285, 7.66], [13.934, 4.356, 4.308], [9.237, 11.288, 0.078], [2.559, 7.946, 7.82], [1.806, 0.656, 7.333]], "Te": [[14.731, 2.906, 10.158], [1.708, 4.592, 1.946], [3.231, 8.001, 0.899], [4.981, 2.631, 2.061], [9.941, 12.428, 2.818], [10.258, 0.101, 6.837], [3.085, 13.169, 6.151], [8.737, 13.976, 13.809], [6.564, 2.694, 9.703], [12.902, 3.521, 6.847], [13.433, 6.73, 10.007], [12.808, 14.662, 11.181], [10.549, 4.409, 1.503], [10.34, 8.226, 0.827], [5.5, 12.091, 12.252], [6.014, 6.342, 7.821], [3.207, 10.079, 4.304], [5.622, 13.355, 1.262], [1.262, 5.344, 7.314], [13.31, 12.707, 0.425], [14.014, 14.058, 7.058], [14.174, 1.998, 14.545], [6.588, 7.353, 13.749], [11.782, 4.543, 12.678], [14.494, 11.774, 3.73], [9.679, 1.526, 10.35], [1.864, 13.044, 9.809], [9.433, 8.775, 5.245], [0.709, 5.668, 13.124], [14.322, 7.719, 2.08], [4.671, 10.083, 8.601], [6.546, 9.662, 2.303], [9.628, 5.106, 5.403], [6.062, 14.13, 8.579], [2.247, 11.297, 0.157], [5.094, 1.196, 12.695], [12.771, 1.126, 3.405], [8.663, 10.118, 12.003], [1.979, 9.011, 11.492], [4.202, 6.14, 4.031], [8.787, 6.026, 10.204], [8.559, 1.208, 3.25], [7.86, 3.777, 13.625], [2.284, 2.299, 5.081], [6.458, 2.609, 5.864], [1.768, 0.095, 2.03], [6.751, 12.094, 5.503], [9.504, 10.964, 8.231]]}}, "structure_relaxed_by_dft": {"cubic_cell_side_angstrom": 14.765, "positions_angstrom": {"Ge": [[0.077, 6.912, 4.588], [6.687, 1.129, 0.451], [5.397, 9.995, 6.089], [3.058, 2.669, 13.48], [11.416, 9.395, 9.233], [12.186, 13.694, 4.849], [12.045, 4.288, 10.04], [11.739, 11.371, 13.691], [11.483, 5.441, 3.684], [7.731, 14.263, 10.977], [11.813, 7.934, 3.077], [6.766, 4.853, 11.242], [4.043, 9.775, 13.607], [11.761, 12.281, 11.359], [4.805, 5.885, 0.408], [14.161, 5.019, 0.627], [9.707, 6.435, 12.626], [0.531, 9.719, 7.7], [0.44, 12.212, 13.394], [14.57, 10.355, 11.795], [9.411, 12.32, 10.523], [1.274, 11.234, 5.796], [1.118, 8.451, 14.203], [12.406, 1.118, 8.267], [1.032, 1.872, 12.271], [9.846, 2.553, 12.752], [7.735, 4.102, 7.729], [1.066, 5.256, 10.008], [10.614, 1.729, 1.809], [1.801, 2.262, 0.824], [2.467, 7.64, 5.127], [4.554, 12.577, 9.831], [10.823, 8.518, 11.538], [8.451, 10.772, 4.0], [0.788, 14.172, 11.897], [10.923, 2.413, 5.271], [3.357, 5.095, 13.266], [13.732, 8.484, 6.196], [3.88, 13.667, 13.955]], "Sb": [[11.078, 0.603, 14.155], [4.071, 5.617, 10.736], [6.549, 7.517, 5.337], [4.201, 0.459, 3.455], [7.432, 3.694, 3.653], [12.828, 8.961, 13.297], [3.958, 4.072, 6.721], [12.162, 10.092, 4.705], [13.42, 11.159, 9.511], [7.812, 7.274, 1.679], [3.724, 2.941, 9.505], [11.887, 7.255, 7.67], [13.968, 4.289, 4.252], [9.298, 11.2, 0.042], [2.58, 7.877, 7.793], [1.829, 0.59, 7.338]], "Te": [[14.625, 2.804, 10.035], [1.694, 4.581, 2.016], [3.295, 8.034, 1.018], [4.949, 2.782, 1.944], [10.205, 12.326, 2.769], [10.251, 0.283, 6.79], [3.083, 13.152, 6.074], [8.696, 13.901, 13.877], [6.55, 2.626, 9.767], [12.901, 3.594, 6.845], [13.449, 6.688, 10.056], [12.979, 14.616, 11.239], [10.439, 4.359, 1.486], [10.366, 8.222, 0.868], [5.497, 12.123, 12.251], [6.01, 6.279, 7.835], [3.253, 10.084, 4.331], [5.616, 13.477, 1.305], [1.25, 5.347, 7.328], [13.341, 12.834, 0.378], [14.031, 14.144, 6.946], [14.203, 2.141, 14.376], [6.689, 7.45, 13.847], [11.738, 4.451, 12.709], [14.449, 11.785, 3.763], [9.699, 1.544, 10.334], [1.92, 13.052, 9.77], [9.482, 8.725, 5.278], [0.795, 5.848, 13.193], [14.301, 7.727, 2.087], [4.671, 10.13, 8.657], [6.626, 9.748, 2.414], [9.525, 5.018, 5.475], [6.121, 14.154, 8.538], [2.266, 11.303, 0.263], [5.082, 1.229, 12.828], [12.786, 1.07, 3.204], [8.705, 10.161, 11.981], [2.154, 9.088, 11.631], [4.3, 6.153, 4.05], [8.856, 6.091, 10.128], [8.503, 1.065, 3.234], [7.762, 3.993, 13.587], [2.193, 2.305, 5.065], [6.37, 2.377, 5.958], [1.772, 0.005, 2.06], [6.881, 12.122, 5.618], [9.565, 10.984, 8.254]]}}, "run_times": ["melt and quench on a learned NEP in LAMMPS, and an anneal on PET-MAD-S 1.6, 6 runs (97 to 103 atoms): 684 to 1,153 s each on 4 vCPUs (AMD EPYC, Intel Xeon).", "r²SCAN+rVV10 relaxation in VASP, 6 runs (97 to 103 atoms): 594 to 1,274 s each on 16 vCPUs (AMD EPYC, Intel Xeon).", "r²SCAN response to a field in VASP, with no result, 2 runs: 77 to 100 s each on 16 vCPUs (AMD EPYC).", "r²SCAN+rVV10 elastic constants in VASP, 6 runs (97 to 103 atoms): 901 to 1,356 s each on 16 vCPUs (AMD EPYC, Intel Xeon).", "HSE06 levels in VASP, 4 runs (97 to 103 atoms): 156 to 191 s each on 16 vCPUs (AMD EPYC, Intel Xeon).", "r²SCAN optical spectrum in VASP, 4 runs (97 to 103 atoms): 507 to 706 s each on 16 vCPUs (AMD EPYC, Intel Xeon).", "r²SCAN response to a field in VASP, 2 runs (103 atoms): 1,828 to 4,593 s each on 16 vCPUs (AMD EPYC, Intel Xeon).", "r²SCAN+rVV10 force constants in VASP, 2 runs (103 atoms): 599 to 694 s each on 16 vCPUs (AMD EPYC)."]}